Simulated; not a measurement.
{"formula": "Mg3BiN", "space_group": "Pm-3m", "property": "point defect", "of": {"defect": "Te on Bi's site"}, "method": {"name": "HSE06 supercell at one k-point, with the atoms held where r²SCAN left them after a search in PBEsol, and corrected for its size", "program": "VASP 6.6.1, with our DFT code for the band gap and the permittivities, and pydefect 0.10.1 for the correction"}, "notes": ["Charges from +1 to −1 were calculated, in a supercell of 50 atoms whose images lie 9.8 Å apart. There, at one mean-value k-point, away from Γ, VASP relaxed nine defect structures with PBEsol, and then, with r²SCAN, the best at each charge that the defect held. A relaxation stops, often at its first step in the second functional, once it is predicted to gain under 4 meV more in the first or 8 meV in the second, and that gain is counted. One that runs out of steps may have up to 50 meV left. The size correction (after Kumagai and Oba) uses a static permittivity of 27.", "Only the nearest neighbours are listed, so longer bonds may be left out.", "A shallow level's depth isn't the hybrid's own, since the model takes its mass and permittivity from the study in r²SCAN.", "The remaining notes are on the crystal's structure and ground state.", "Without spin–orbit coupling, the gap in r²SCAN of a compound of Pb, Bi or Po can be far wider than the real one, as it is in PbTe and Bi₂Te₃.", "With spin–orbit coupling a gap in r²SCAN is usually too narrow, so it needn't be nearer the real one than the gap without."], "caution": "Some of these results are doubtful; see the notes after them.", "structure": {"cell": {"a": 4.396}, "sites": [["Mg", "3c", 0, 0.5, 0.5], ["Bi", "1a", 0, 0, 0], ["N", "1b", 0.5, 0.5, 0.5]], "relaxed_in": "r²SCAN", "starting_structure": "a calculated one from the Open Quantum Materials Database"}, "values": {"host_band_gap_eV": 1.26, "stable_charges": [1, 0], "transition_levels": [{"charges": "+1/0", "above_valence_band_eV": 1.26, "below_conduction_band_eV": 0.0, "kind": "shallow donor"}]}, "ground_state": {"method": "r²SCAN", "program": "our DFT code", "energy_above_hull_meV_per_atom": 0, "magnetic_order": "none"}, "notes_on_the_results": {"notes": ["VASP then ran HSE06 on two of the defect's structures and on the perfect cell, with the atoms held. Those are the states that were stable in r²SCAN or might become so, and the hybrid hasn't tested any other charge. The valence-band top is the perfect cell's highest level, moved by r²SCAN's step from its k-point to the true top, and the gap of 1.3 eV is HSE06's by our DFT code. These values leave out spin–orbit coupling, which narrows the ground state's gap by 0.41 eV.", "As the Fermi level rises through the gap, the defect's charge goes from +1 to 0. (+1/0) is shallow: no deeper state of its electron was found, and a hydrogen-like model with a calculated band mass of 0.23 free-electron masses binds it by under 0.01 eV. No negative state was found to be stable in the gap.", "Counting from the valence-band top, the study from r²SCAN's energies, in the same gap, has (+1/0) shallow, under 0.01 eV from the conduction-band bottom by a hydrogen-like model.", "At a charge of +1, it has 12 Mg at 3.14 Å and 8 N at 3.78 Å, where Bi had 12 Mg at 3.11 Å and 8 N at 3.81 Å.", "In HSE06 some of the charge is in a band at a charge of 0, so that state is left out.", "At a charge of −1 the extra electrons spread widely from each of the search's usual starting structures that settled in PBEsol, whose conduction band lies too low. So three distorted starting structures were relaxed again at a k-point where that band lies 0.35 eV higher. None gave a settled structure with those electrons localised in the gap. A DX centre isn't ruled out.", "These further numbers aren't settled. A state at a charge of 0 isn't counted, since some of the charge is in a band. If it is counted, then by HSE06's own states, at +1 and 0, (+1/0) lies 0.65 eV inside the conduction band. The energy of so spread an electron depends on the cell. At its one k-point, the perfect crystal's lowest empty level lies 0.93 eV above the conduction-band bottom, and the electron gains up to 0.15 eV by exchange with itself."], "on_the_method": {"known_error": "Twenty donors' levels were 0.13 eV from measured ones on average, but the eight deeper than 0.1 eV were 0.3 off and the worst 1.2."}}, "run_times": {"this_property": ["Our DFT code, r²SCAN single point (5 atoms, 108 k-points): 5 s on 4 vCPUs (AMD EPYC).", "Our DFT code, HSE06 single point with band energies (5 atoms, 256 k-points, bands at 3 k-points): 24 s on 16 vCPUs (Intel Xeon).", "Our DFT code, r²SCAN single point with band energies (5 atoms, 256 k-points, bands at 4 k-points): 8 s on 4 vCPUs (Intel Xeon).", "Our DFT code, r²SCAN DFPT Γ-point phonons, permittivity and Born charges with their ground state (5 atoms, 256 k-points, 2,048-point k-mesh for the density and further k-points of its own for the field's response): 2.0 min on 4 vCPUs (Intel Xeon).", "pydefect, finite-size charge corrections, 9 runs: 1 to 2 s each on 4 vCPUs, summing to 17 s.", "Its runs, timed or not, include those on the perfect crystal, and the semilocal search for the defect's structures."]}}